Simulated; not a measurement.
{"formula": "KLiRhF5", "space_group": "C2/c", "property": "refractive index and optical absorption", "method": {"name": "r²SCAN by independent particles, moved to HSE06's gap, without excitons, local fields, phonons or spin–orbit coupling", "program": "dft"}, "notes": ["If this gap lies between the filled and the empty d levels of Rh, excitations within that shell can absorb light far below it.", "The onsets share the error of HSE06's gap. In our tests on 13 compounds of Ru, Rh or Os without moments, to which it gave under 2.3 eV, HSE06's gap was always wider than the measured one, by 0.35 eV on average.", "Coordinates of k are in the reciprocal axes of the conventional cell.", "The remaining notes are on the crystal's structure and ground state.", "In our tests on compounds of Rh, Ir, Pd, Pt or Au with oxygen or a halogen, the gap in r²SCAN was typically 30 to 50% narrower than HSE06's, which may itself be too wide."], "caution": "Some of these results are doubtful; see the notes after them.", "structure": {"cell": {"a": 6.834, "b": 9.589, "c": 7.373, "beta": 112.22}, "sites": [["K", "4e", 0, 0.3444, 0.25], ["Li", "4e", 0, 0.6923, 0.25], ["Rh", "4a", 0, 0, 0], ["F", "4e", 0, 0.0752, 0.25], ["F", "8f", 0.094, 0.1905, 0.6006], ["F", "8f", 0.205, 0.431, 0.923]], "relaxed_in": "r²SCAN", "starting_structure": "a calculated one from the Alexandria database"}, "values": {"refractive_index_at_long_wavelengths": 1.57, "electronic_permittivity": 2.46, "refractive_index_at_589_nm": 1.6, "refractive_index_at_589_nm_by_polarisation": {"perpendicular to the bc plane": 1.55, "along b": 1.56, "along c": 1.67}, "birefringence_at_long_wavelengths": 0.084, "birefringence_at_589_nm": 0.118, "abbe_number": 27, "onset_of_direct_absorption_at_1_per_μm_eV": 4.02, "onset_above_band_gap_eV": 0.48, "onset_of_direct_absorption_at_10_per_μm_eV": 4.07, "direct_absorption_at_589_nm_per_μm": 0, "efficiency_of_an_ideal_solar_cell_0.5_μm_thick_by_direct_absorption_percent": 0.2}, "ground_state": {"method": "r²SCAN", "program": "dft", "energy_above_hull_meV_per_atom": 22, "magnetic_order": "none"}, "notes_on_the_results": {"notes": ["The shift to HSE06's gap, of 1.86 eV, is probably set by d or f levels. It would then be false for the other transitions, and this spectrum far from the real one.", "Every transition is moved up by 1.86 eV, which makes the least direct gap 3.56 eV, as in HSE06. That is also its band gap, to within 0.02 eV.", "The transition across r²SCAN's least direct gap, at the zone-boundary point k = (0, 1, 0), is forbidden or nearly so: its Kane energy 2|p|²/m is under 0.01 eV. No transition at that point up to 3.0 eV higher has a mean Kane energy of 1 eV.", "Direct absorption that is under 1 per μm, but can still matter in a thick piece, begins at the least direct gap of 3.56 eV.", "Some polarisation reaches 1 per μm at 3.93 eV, and at 4.59 eV all of them do, a spread of 0.66 eV. The first polarisation lies along c and the last along b, 90° apart.", "Up to 11 eV, the mean ε₂, smoothed by 0.1 eV, has peaks of 1.5 at 4.2 eV, 0.46 at 7.0 eV, 2.1 at 7.9 eV and 6.0 at 9.0 eV.", "The shift exceeds the gap that it corrects, so the strength of the absorption near the edge is uncertain."], "on_the_method": {"known_error": "In our test on pyrite, in which so large a shift was set by d levels, this method put the edge of absorption over 1 eV too high."}}, "run_times": {"this_property": ["HSE06 single point with band energies (16 atoms, 45 k-points, bands at 6 k-points): 12 s on 16 vCPUs (AMD EPYC).", "r²SCAN single point with independent-particle optics (16 atoms, 84 k-points, 123 bands, k·p interpolation between the k-points): 98 s on 4 vCPUs (Intel Xeon).", "r²SCAN single point with independent-particle optics (16 atoms, 84 k-points, 1 k-point for the optics, 34 empty bands): 22 s on 4 vCPUs (Intel Xeon).", "Together these used 11 vCPU-minutes."]}}